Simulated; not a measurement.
{"formula": "KNa2Mg2H7", "space_group": "I4/mmm", "property": "band gap", "method": {"name": "HSE06, without phonons or spin–orbit coupling, but for the values that name the coupling", "program": "dft", "known_error": "In our tests on crystals other than halides to which it gave 4 to 6 eV, HSE06 missed 14 measured band gaps by 0.4 eV on average, nearly always too narrow, and 28 edges of absorption by as much, either way."}, "notes": ["HSE06's band edges were sought on its k-mesh, at points where the ground state's bands lie at or near their edges, and where its own levels pointed to a narrower gap. So a place that symmetry doesn't fix is usually taken from those bands, and is only rough.", "Coordinates of k are in the reciprocal axes of the conventional cell."], "structure": {"cell": {"a": 3.87, "c": 19.88}, "sites": [["K", "2a", 0, 0, 0], ["Na", "4e", 0, 0, 0.1885], ["Mg", "4e", 0, 0, 0.3973], ["H", "2b", 0, 0, 0.5], ["H", "4e", 0, 0, 0.2998], ["H", "8g", 0, 0.5, 0.1018]], "relaxed_in": "r²SCAN+rVV10", "starting_structure": "a calculated one, made by putting other elements into a structure from the Materials Project or the Crystallography Open Database and relaxing it with the learned potential PET-OMat"}, "values": {"band_gap_eV": 4.38, "gap_type": "indirect", "valence_top_at": "near k = (0.32, 0, 1)", "conduction_bottom_at": "near k = (0.37, 0.37, 1)", "least_direct_gap_eV": 4.87, "least_direct_gap_at": "near k = (0.43, 0, 0.95)", "band_gap_with_spin_orbit_eV": 4.38}, "ground_state": {"method": "r²SCAN+rVV10", "program": "dft", "energy_above_hull_meV_per_atom": 14, "band_gap_eV": 3.92, "magnetic_order": "none"}, "notes_on_the_results": {"notes": ["Spin–orbit coupling doesn't change the gap in r²SCAN on this structure, and so is taken not to change HSE06's."]}, "run_times": {"this_property": ["HSE06 single point with band energies (12 atoms, 49 k-points, bands at 7 k-points): 19 s on 16 vCPUs (Intel Xeon).", "r²SCAN single point, 2 runs (12 atoms): 5 s (72 k-points) and 13 s (256 k-points) on 4 vCPUs.", "r²SCAN single point with band energies, 3 runs (12 atoms, 72 k-points): from 6 s (bands at 23 k-points) to 8 s (bands at 60 k-points) on 4 vCPUs, summing to 20 s.", "r²SCAN+SOC single point with band energies (12 atoms, 72 k-points, with a search for the band edges over many further k-points): 5 s on 16 vCPUs (AMD EPYC).", "Together these used 8.9 vCPU-minutes.", "Of these, the runs added for a study of the band edges with spin–orbit coupling (methods run: r²SCAN, r²SCAN+SOC) used 3.9 vCPU-minutes.", "A calculation may also rest on runs that weren't added for it."]}}